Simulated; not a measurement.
{"formula": "CaLaAg4", "space_group": "Imm2", "property": "Bader charges", "method": {"name": "r²SCAN, with Bader's analysis of the density", "program": "our DFT code", "known_error": "In our tests on over 100 crystals, our DFT code's and VASP's mean charges of an element differed by 0.01 e in the median, and by about 0.3 e at most, in perchlorates, where our DFT code's match a calculation with all the electrons."}, "notes": ["A Bader charge is not an oxidation state: in a salt it's usually smaller, and in an alloy it also counts how the atoms share the space.", "Our own script averages the atoms' charges, and gives any maximum of the density on a bond between two like atoms of a non-metal or metalloid to those atoms.", "Electrons between the atoms, as in an electride, count as an atom's unless the density has a maximum there."], "structure": {"cell": {"a": 4.775, "b": 7.388, "c": 8.086}, "sites": [["Ca", "2a", 0, 0, 0], ["La", "2b", 0, 0.5, 0.088], ["Ag", "4d", 0, 0.198, 0.3779], ["Ag", "4d", 0, 0.3007, 0.7067]], "relaxed_in": "r²SCAN", "starting_structure": "a calculated one from the Open Quantum Materials Database"}, "values": {"mean_charges_e": {"Ca": 1.4, "La": 1.47, "Ag": -0.72}, "mean_basin_volumes_Å3": {"Ca": 15.2, "La": 24.2, "Ag": 25.8}}, "ground_state": {"method": "r²SCAN", "program": "our DFT code", "energy_above_hull_meV_per_atom": 0, "magnetic_order": "none"}, "run_times": {"this_property": ["Our DFT code, r²SCAN single point with Bader charges (6 atoms, 648 k-points): 30 s on 4 vCPUs (AMD EPYC)."]}}